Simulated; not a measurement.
{"formula": "VW2Ir9", "space_group": "P4/mmm", "property": "Mössbauer parameters", "of": {"nucleus": "193Ir"}, "method": {"name": "r²SCAN", "program": "dft", "known_error": "These runs use the DFT code's usual PAW data, as the ground state did."}, "notes": ["The hyperfine field rests on the calculated magnetic order, leaves out its orbital and dipolar parts, which can be as large, and isn't given as a value. It has hardly been tested at this nucleus, and may be several times off.", "Spin–orbit coupling is left out, which can move the gradients at and beside W and Ir. In our tests it moved some heavy elements' by next to nothing, and Bi's in Bi₂Se₃ by over half.", "The gradients are those of the magnetic state, whose order, uneven filling of the orbitals or slight distortion can give a site a gradient or an asymmetry that the structure's symmetry forbids.", "The remaining notes are on the crystal's structure and ground state.", "r²SCAN can give a metal moments that are too large, or that the real one lacks, and can choose the wrong order."], "caution": "Some of these results are doubtful; see the notes after them.", "values": {"sites": {"Ir1": {"isomer_shift_mm_per_s": 0.45, "quadrupole_splitting_mm_per_s": -0.63, "Vzz_1e21_V_per_m2": -4.09, "asymmetry": 0, "Vzz_axis": "along c", "contact_hyperfine_field_T": null}, "Ir2": {"isomer_shift_mm_per_s": 0.36, "quadrupole_splitting_mm_per_s": 0.05, "contact_hyperfine_field_T": null}, "Ir3": {"isomer_shift_mm_per_s": 0.48, "quadrupole_splitting_mm_per_s": 0.12, "Vzz_1e21_V_per_m2": 0.77, "asymmetry": 0, "Vzz_axis": "along c", "contact_hyperfine_field_T": null}, "Ir4": {"isomer_shift_mm_per_s": 0.54, "quadrupole_splitting_mm_per_s": -0.17, "Vzz_1e21_V_per_m2": -1.09, "asymmetry": 0.4, "Vzz_axis": "at right angles to c", "contact_hyperfine_field_T": null}}, "mean_isomer_shift_mm_per_s": 0.48}, "structure": {"cell": {"a": 3.853, "c": 11.563}, "sites": [["V", "1a", 0, 0, 0], ["W", "2g", 0, 0, 0.3291], ["Ir", "1c", 0.5, 0.5, 0], ["Ir", "2e", 0, 0.5, 0.5], ["Ir", "2h", 0.5, 0.5, 0.3335], ["Ir", "4i", 0, 0.5, 0.1668]], "relaxed_in": "r²SCAN", "starting_structure": "a calculated one from the Alexandria database"}, "ground_state": {"method": "r²SCAN", "program": "dft", "energy_above_hull_meV_per_atom": 45, "magnetic_order": "ferromagnetic", "kind_of_order_is_decided_in_this_method": false}, "notes_on_the_results": {"notes": ["The parameters are for atoms at rest. Velocities are for the γ ray of 73 keV. The splitting has the sign of eQVzz, for the ground level's tabulated quadrupole moment Q of +751 mb (Stone, IAEA, INDC(NDS)-0833, 2021). A site's number counts its element's sites in the structure's order.", "At Ir1 the calculation gives a contact hyperfine field of −19.6 T, counted as positive along the crystal's net spin moment.", "At Ir2, a coarser mesh of k-points changes the quadrupole splitting by 0.02 mm/s.", "So its gradient, in 10²¹ V/m², isn't given as a value: Vzz = +0.29 at right angles to c and η = 0.50.", "At Ir2 the calculation gives a contact hyperfine field of −0.9 T, counted as positive along the crystal's net spin moment.", "At Ir3, a coarser mesh of k-points changes the quadrupole splitting by 0.02 mm/s.", "At Ir3 the calculation gives a contact hyperfine field of −2.2 T, counted as positive along the crystal's net spin moment.", "At Ir4, a coarser mesh of k-points changes the quadrupole splitting by 0.01 mm/s.", "At Ir4 the calculation gives a contact hyperfine field of −10.2 T, counted as positive along the crystal's net spin moment.", "By Löwdin's projections in the DFT code, Ir1's d orbitals hold 7.90 electrons, and dxy + dx²−y² − (dxz + dyz)/2 − dz² is +0.04, with z along the axis of Vzz; Ir3's d orbitals hold 7.88 electrons, and dxy + dx²−y² − (dxz + dyz)/2 − dz² is 0.00, with z along the axis of Vzz; Ir4's d orbitals hold 7.88 electrons, and dxy + dx²−y² − (dxz + dyz)/2 − dz² is +0.02, with z along the axis of Vzz. These counts move charge from anions to cations, so they compare only between sites with like neighbours, and to about 0.03 electron. A positive imbalance makes Vzz more positive, but uneven p orbitals, which aren't counted, often outweigh it.", "The isomer shift is against Ir metal, from the density at the nucleus by a straight line that is fitted to the measured shifts of 7 sites. So few sites make the known error itself unsure, and five of them are complex ions, which we calculated in salts of our own choice.", "The remaining notes are on the crystal's structure and ground state.", "The magnetic order is undecided, since the lowest states are too close to rank with confidence."]}, "run_times": {"this_property": ["r²SCAN single point with electric field gradients (12 atoms, 1,152 k-points, spin-polarised): 58 s on 16 vCPUs (Intel Xeon).", "r²SCAN single point with electric field gradients on a coarser k-mesh as a check (12 atoms, 486 k-points, spin-polarised): 2.6 min on 4 vCPUs (Intel Xeon).", "r²SCAN single point, 2 runs (12 atoms, 648 k-points, spin-polarised): 27 to 81 s each on 16 vCPUs.", "Together these used 55 vCPU-minutes."]}}